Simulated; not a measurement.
{"title": "S in place of N, by its depth in H-covered GaN(0001)", "sort": "surface segregation", "process": "epitaxy on GaN from the vapour, or its doping, pretreatment or contamination", "equation": "S (deep) + N (shallow) → S (shallow) + N (deep)", "surface": "H-covered GaN(0001): the face that ends in Ga. Three top atoms in four bear H.", "series": [{"series": "surface segregation, as the dopant changes (its sublattice: anion sites; crystal: GaN; face: (0001); cover: H; with one top atom in four uncovered)", "what_changes": "the dopant", "here": "S"}, {"series": "surface segregation, as the face changes (dopant: S; its sublattice: anion sites; crystal: GaN; cover: H)", "what_changes": "the face", "here": "(0001), with one top atom in four uncovered"}], "method": {"slab": "The slab has 10 atomic layers, and was built at the bulk's r²SCAN+rVV10 lattice constants. Its lowest two layers are held, as is the underside's ending of H on three dangling bonds in four and BF₃ on the fourth. The top's reconstruction and cover were chosen, and weren't tested against others. The dopant was relaxed from the lattice's sites, and from those with four neighbours in the lattice also with one bond stretched. No other form, such as an interstitial, was searched for. For this record DFT relaxed all but the 45 held atoms of the slab's 150 (Ga₆₀B₃N₅₉H₁₈SF₉), in a periodic cell of 11.01 by 11.01 Å at 120° (1.05 nm²) that is 27.5 Å high.", "dft": "Plane-wave PAW DFT in our DFT code, with a cutoff of 570 eV (around which the plane waves fade out), a 2×2 mesh of k-points shifted from Γ by 0.5 and 0.5 of a step, Gaussian smearing of 0.02 eV and a dipole correction. Structures were converged on r²SCAN+rVV10's own forces, to 0.03 eV/Å unless a doubt says otherwise, by our optimiser, in which a learned potential only chooses the next point. Each energy is then a single point with a search for lower electronic states, magnetic ones included. The values in HSE06-D3(BJ), rev-vdW-DF2, RPBE and ωB97M-V are such single points on r²SCAN+rVV10's structures, and not those methods' own minima or saddles. RPBE has no dispersion term, so can put a state that dispersion binds, as it does a large adsorbed molecule, far too high.", "search": "Each slab was relaxed by DFT from the built lattice, with no search for rebuilt forms, so a lower form may exist.", "warnings": "The optimiser's points go through the program's interface for dynamics, which can warn of a trajectory's energy whenever the search jumps to an unrelated structure. A real change of electronic state at a given structure shows against its single point, and is then listed as a doubt."}, "known_errors": ["This sort of step missed our check against measurements. Against 6 measured segregation enthalpies on Si(001) and Ge(001), r²SCAN+rVV10 was off by 0.29 eV on average (53% of their mean size), and too low in 4. On the same structures the error was 0.30 eV (53%) in HSE06-D3(BJ), 0.26 eV (47%) in rev-vdW-DF2, 0.28 eV (51%) in RPBE. Of 9 differences over 0.3 eV between those cases, r²SCAN+rVV10 had the right sign in 8, and was off by 0.39 eV (72%) on average. The references are all one laboratory's, from growth that may not have reached equilibrium, and no compound was checked.", "On our structures, mostly of non-metals, VASP's single points repeated 133 of r²SCAN+rVV10's barriers to 0.008 eV on average (1% of their mean size), and 159 reaction energies to 0.012 eV (1%). A finer k-mesh moved such values by under 0.01 eV on average (under 1%), and by 0.17 eV at most.", "Segregation energies can depend more on the k-mesh than that average, where the dopant gives a carrier. A dopant can also give its carrier to the surface's own states, and its energy then needn't have levelled off by the deep reference's layer.", "Energies are electronic ones, extrapolated to no smearing, with no zero-point, thermal or entropy terms and no spin–orbit coupling. They hold for this slab and coverage, and the slab's size wasn't varied for this case."], "doubts": ["This thin slab has an unscreened field from the crystal's polarisation, which a thick film lacks. It shifts a charged dopant's energy with depth, so these values aren't a thick film's.", "Some of these results are doubtful; see the notes after them."], "values": [{"quantity": "segregation energy to the second atomic layer", "definition": "The neutral slab's energy with the S atom there, less that with it in the sixth atomic layer, so it's negative where the shallower site is favoured. There is one S atom to 105 Å² of the face, so neither state is the dilute bulk's. Where a layer has several such sites, the lowest counts.", "eV": {"r²SCAN+rVV10": -1.57, "HSE06-D3(BJ)": -1.63, "rev-vdW-DF2": -1.35, "RPBE": -1.29}, "agreement": "The slab's 3 methods with dispersion agree on the sign, and span 0.28 eV, or 18% of r²SCAN+rVV10's value. RPBE, without dispersion, has the same sign as r²SCAN+rVV10."}, {"quantity": "segregation energy to the fourth atomic layer", "definition": "As for the value before, at this site.", "eV": {"r²SCAN+rVV10": -0.51, "HSE06-D3(BJ)": -0.54, "rev-vdW-DF2": -0.45, "RPBE": -0.43}, "agreement": "The slab's 3 methods with dispersion agree on the sign, and span 0.09 eV, or 18% of r²SCAN+rVV10's value. RPBE, without dispersion, has the same sign as r²SCAN+rVV10."}], "states": {"about": "All of these are r²SCAN+rVV10's, unless a key names another method. An atom's number is its place in the cell, and a bonded neighbour is any atom within about 1.3 times the sum of the covalent radii, which at a saddle can be a mere contact. Atoms' moments are Hirshfeld's. A slab's gap and edges are those of the whole thin slab at its k-points, surface states and underside included, so they aren't the material's own. Those points omit Γ, so they can overstate even the slab's gap, and serve only to compare states. The dipole is the whole cell's, and is positive where its positive end is on top.", "each": [{"state": "S in the second atomic layer", "formula": "Ga₆₀B₃N₅₉H₁₈SF₉", "forms_relaxed_by_dft": 4, "bonded_neighbours_Å": {"S16": "Ga4 2.29, Ga6 2.29, Ga28 2.31, Ga1 2.33"}, "bader_charges_e": {"S16": -1.02}, "moments_muB": {"cell": 1.0, "Ga1": 0.57}, "gap_eV": {"r²SCAN+rVV10": 1.47, "HSE06-D3(BJ)": 1.98}, "band_edges_from_the_vacuum_eV": {"r²SCAN+rVV10": {"highest_filled": -5.59, "lowest_empty": -4.13}, "HSE06-D3(BJ)": {"highest_filled": -5.8, "lowest_empty": -3.82}}, "dipole_e_Å": 0.57, "positions_Å": "Ga1 3.48 -0.33 19.29; Ga4 6.77 1.57 19.28; Ga6 3.48 3.48 19.28; S16 4.59 1.59 18.59; Ga28 4.58 1.58 16.28"}, {"state": "S in the fourth atomic layer", "formula": "Ga₆₀B₃N₅₉H₁₈SF₉", "forms_relaxed_by_dft": 4, "bonded_neighbours_Å": {"S37": "Ga49 2.25, Ga25 2.26, Ga28 2.26, Ga35 2.26"}, "bader_charges_e": {"S37": -1.06}, "moments_muB": {"cell": 1.0, "Ga1": 0.54}, "gap_eV": {"r²SCAN+rVV10": 0.93, "HSE06-D3(BJ)": 1.4}, "band_edges_from_the_vacuum_eV": {"r²SCAN+rVV10": {"highest_filled": -5.33, "lowest_empty": -4.39}, "HSE06-D3(BJ)": {"highest_filled": -5.49, "lowest_empty": -4.08}}, "dipole_e_Å": 0.34, "positions_Å": "Ga25 1.56 0.00 16.60; Ga28 4.72 1.83 16.60; Ga35 4.72 -1.83 16.60; S37 3.67 0.00 15.79; Ga49 3.67 0.00 13.54"}, {"state": "S in the sixth atomic layer", "formula": "Ga₆₀B₃N₅₉H₁₈SF₉", "forms_relaxed_by_dft": 4, "bonded_neighbours_Å": {"S64": "Ga76 2.22, Ga54 2.25, Ga52 2.26, Ga49 2.26"}, "bader_charges_e": {"S64": -1.06}, "moments_muB": {"cell": 1.0, "Ga1": 0.54}, "gap_eV": {"r²SCAN+rVV10": 0.6, "HSE06-D3(BJ)": 1.04}, "band_edges_from_the_vacuum_eV": {"r²SCAN+rVV10": {"highest_filled": -5.24, "lowest_empty": -4.64}, "HSE06-D3(BJ)": {"highest_filled": -5.41, "lowest_empty": -4.37}}, "dipole_e_Å": 0.1, "positions_Å": "Ga49 3.52 -0.25 13.99; Ga52 6.71 1.59 13.97; Ga54 3.52 3.42 13.98; S64 4.58 1.59 13.22; Ga76 4.59 1.59 11.00"}]}, "notes_on_the_results": {"doubts": ["In the deep reference an unpaired carrier is trapped on Ga1, 6.2 Å from the dopant. So that is no neutral dopant in the bulk, and each value depends on the reference's depth, through the two charges' attraction."]}, "run_times": ["r²SCAN+rVV10 relaxation in our DFT code, with the learned potential PET-MAD choosing the steps, 12 runs (150 atoms): 593 to 3,273 s each on 16 vCPUs (AMD EPYC, Intel Xeon).", "r²SCAN+rVV10 single point in our DFT code, with a search for lower electronic states, 12 runs (150 atoms): 251 to 963 s each on 16 vCPUs (AMD EPYC, Intel Xeon).", "rev-vdW-DF2 single point in our DFT code, with a search for lower electronic states, 3 runs (150 atoms): 195 to 484 s each on 16 vCPUs (AMD EPYC, Intel Xeon).", "RPBE single point in our DFT code, with a search for lower electronic states, 3 runs (150 atoms): 168 to 519 s each on 16 vCPUs (AMD EPYC, Intel Xeon).", "HSE06-D3(BJ) single point in our DFT code, with a search for lower electronic states, 3 runs (150 atoms): 30 to 31 s each on one H100.", "ωB97M-V single point in our DFT code, with a search for lower electronic states (150 atoms): 75 s on one H100."]}